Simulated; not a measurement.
{"formula": "Ir2P", "space_group": "Fm-3m", "property": "Bader charges", "method": {"name": "r²SCAN, with Bader's analysis of the density", "program": "our DFT code", "known_error": "In our tests on over 100 crystals, our DFT code's and VASP's mean charges of an element differed by 0.01 e in the median, and by about 0.3 e at most, in perchlorates, where our DFT code's match a calculation with all the electrons."}, "notes": ["A Bader charge is not an oxidation state: in a salt it's usually smaller, and in an alloy it also counts how the atoms share the space.", "Our own script averages the atoms' charges, and gives any maximum of the density on a bond between two like atoms of a non-metal or metalloid to those atoms.", "Electrons between the atoms, as in an electride, count as an atom's unless the density has a maximum there.", "The values leave out spin–orbit coupling."], "values": {"mean_charges_e": {"Ir": -0.17, "P": 0.33}, "mean_basin_volumes_Å3": {"Ir": 16.3, "P": 10.2}}, "structure": {"cell": {"a": 5.548}, "sites": [["Ir", "8c", 0.25, 0.25, 0.25], ["P", "4a", 0, 0, 0]], "relaxed_in": "r²SCAN", "starting_structure": "a measured one from the Crystallography Open Database"}, "ground_state": {"method": "r²SCAN", "program": "our DFT code", "energy_above_hull_meV_per_atom": 0, "magnetic_order": "none"}, "run_times": {"this_property": ["Our DFT code, r²SCAN single point with Bader charges (3 atoms, 17×17×17 k-mesh): 4 s on 4 vCPUs (AMD EPYC)."]}}